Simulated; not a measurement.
{"formula": "CuAlO2", "space_group": "P6_3/mmc", "property": "core-level binding energy in X-ray photoemission", "of": {"line": "O 1s"}, "method": {"name": "HSE06 without the valence electrons' spin–orbit coupling, with a core electron taken out of one atom in a supercell of 72 atoms, and the valence electrons relaxed (ΔSCF)", "program": "dft", "known_error": "In our tests without moments, this calculation in HSE06 missed 25 measured lines of B to Ti by 0.45 eV on average, mostly on the low side."}, "notes": ["The hole leaves the supercell charged. The DFT code adds 0.40 eV for its periodic images, with the electrons' permittivity of 4.2 to 5.8 that it gives in r²SCAN.", "Counted from the valence band's top, an energy tells as much of that top as of the atom's charge, and a spectrum that is counted from the Fermi level would lie higher.", "The energies are the calculation's own, with no measured line to set their scale. In the supercell, the DFT code's search for a lower state of the electrons was off. Satellites, vibrations and surfaces are left out.", "The remaining notes are on the crystal's structure and ground state.", "r²SCAN puts Cu's and Ag's filled d levels too high, so such a compound's gap is typically 0.8 to 1.5 eV too narrow, and can close."], "structure": {"cell": {"a": 2.845, "c": 11.295}, "sites": [["Cu", "2c", "1/3", "2/3", 0.25], ["Al", "2a", 0, 0, 0], ["O", "4f", "1/3", "2/3", 0.0853]], "relaxed_in": "r²SCAN", "starting_structure": "a measured one from the Crystallography Open Database"}, "values": {"binding_energy_from_the_valence_band_top_eV": 529.16, "counted_from": "the valence band's top"}, "ground_state": {"method": "r²SCAN", "program": "dft", "energy_above_hull_meV_per_atom": 0, "magnetic_order": "none"}, "notes_on_the_results": {"notes": ["The same calculation in plain r²SCAN gives 530.63 eV. Part of that difference is the core's own, and alike in all of the element's crystals."]}, "run_times": {"this_property": ["HSE06 single point (8 atoms, 72 k-points): 8 s on 16 vCPUs (AMD EPYC).", "r²SCAN DFPT permittivity and Born charges with their ground state (8 atoms, 300 k-points, 400-point k-mesh for the field's response in a reduced basis): 81 s on 4 vCPUs (Intel Xeon).", "pydefect, image-charge correction: 2 s on 4 vCPUs (AMD EPYC).", "HSE06 ΔSCF core-level binding energy from a ground state and a spin-polarised core-hole run (72 atoms, 2×2×2 k-mesh): 13 min on 16 vCPUs (AMD EPYC).", "r²SCAN single point (8 atoms, 72 k-points): 3 s on 4 vCPUs (Intel Xeon).", "r²SCAN ΔSCF core-level binding energy from a ground state and a spin-polarised core-hole run (72 atoms, 2×2×2 k-mesh): 28 s on 16 vCPUs (AMD EPYC).", "Together these used 3.7 vCPU-hours."]}}